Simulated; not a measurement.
{"formula": "NaHoCr2O8", "space_group": "I-4m2", "property": "relaxed structure and formation energy", "method": {"name": "r²SCAN", "program": "our DFT code", "known_error": "On compounds of trivalent lanthanides with 4f in the core in our tests, it missed measured volumes by 1.5% and five formation enthalpies by 0.1 eV per atom on average. Its competing phases and elements may have used any of our builds. Put on one zero, their energies agreed within 0.13 meV per atom in nine of ten, but about one magnetic run in fifty ended in another state."}, "notes": ["A learned potential took the relaxation's first steps, and DFT finished it. No distortion of lower symmetry was looked for, except any that an order of spins or orbitals brings, so the crystal may be unstable against one.", "The hull is built from a list of measured and predicted phases of these elements, in the same method. Most of those were relaxed by a learned potential and then loosely by DFT, which in a few left the potential's cell as it was.", "A label such as Cr1 counts that element's sites, in the structure's order.", "Our list of phases has no other structure of this formula, so none was compared.", "Ho is calculated as trivalent, with its 4f electrons held in the core, so their moment and levels are left out. Its PAW file is pslibrary's, regenerated with an added f projector that was set by agreement with VASP.", "Holding 4f in the core leaves false steps in formation energy from one lanthanide to the next. In our tests against measurement, and relative to La₂O₃, the sesquioxides in plain r²SCAN are bound too weakly by 0.4 eV for each Pr, 0.25 for Nd and 0.1 for Sm, and too strongly by up to 0.1 for Tb to Er and 0.2 for Tm. Gd's and Lu's, with 4f in the valence, are 0.15 and 0.2 too weak on that scale. The steps are smaller in alloys. The energy above the hull mostly cancels these steps. A frozen 4f shell overstates the lanthanides' contraction. In our r²SCAN tests against measured cells, insulators' volumes were typically 2% too large with Pr or Nd and 1 to 2% too small with Dy to Tm, against 0.5% too large with Y, La or Lu.", "The gap in r²SCAN is usually too narrow, but the 4f levels that are left out, above all Pr's and Tb's, can really lie inside a wide gap, and make the real one narrower still."], "values": {"formation_energy_eV_per_atom": -2.409, "energy_above_hull_meV_per_atom": 0, "band_gap_eV": 2.42, "gap_is_direct": true, "least_direct_gap_eV": 2.42, "density_g_per_cm3": 4.47, "volume_Å3_per_atom": 13.0, "magnetic_order_without_4f_moments": "none", "dimensions_of_bonding": 3, "is_polar": false, "nearest_neighbours_Å": {"Cr–O": 1.64, "Ho–O": 2.3, "Na–O": 2.35}, "neighbours": {"Na": "8 O (4 at 2.35 and 4 at 2.50 Å) [distorted NaO₈ triangular dodecahedron]", "Ho": "8 O (4 at 2.30 and 4 at 2.40 Å) [HoO₈ triangular dodecahedron]", "Cr1": "4 O at 1.64 Å [CrO₄ tetrahedron]", "Cr2": "4 O at 1.64 Å [CrO₄ tetrahedron, angles 101 to 114°]", "O1": "1 Cr at 1.64 Å, 1 Ho at 2.30 Å and 1 Na at 2.50 Å", "O2": "1 Cr at 1.64 Å, 1 Na at 2.35 Å and 1 Ho at 2.40 Å"}, "shortest_distances_of_other_pairs_Å": {"Na–Cr": 3.07, "Ho–Cr": 3.07, "Na–Ho": 3.88, "Cr–Cr": 3.88}, "lowest_mixture_of_other_formulas": [{"formula": "Ho2Cr3O12", "space_group": "Fddd", "share_of_atoms": 0.708, "formation_energy_eV_per_atom": -2.495, "structure_is_by_analogy": true}, {"formula": "Na2CrO4", "space_group": "Cmcm", "share_of_atoms": 0.292, "formation_energy_eV_per_atom": -2.063, "structure_is_from": "the Materials Project"}], "energy_above_that_mixture_meV_per_atom": -40}, "structure": {"cell": {"a": 7.124, "c": 6.147}, "sites": [["Na", "2a", 0, 0, 0], ["Ho", "2c", 0, 0.5, 0.25], ["Cr", "2b", 0, 0, 0.5], ["Cr", "2d", 0, 0.5, 0.75], ["O", "8i", 0.1869, 0, 0.6554], ["O", "8i", 0.3219, 0, 0.0812]], "relaxed_in": "r²SCAN", "before_relaxation": {"source": "a calculated one from the Alexandria database", "space_group": "I-4m2", "cell": {"a": 7.241, "c": 6.221}, "sites": [["Na", "2a", 0, 0, 0], ["Ho", "2c", 0, 0.5, 0.25], ["Cr", "2b", 0, 0, 0.5], ["Cr", "2d", 0, 0.5, 0.75], ["O", "8i", 0.1875, 0, 0.6555], ["O", "8i", 0.3225, 0, 0.0798]]}}, "notes_on_the_results": {"notes": ["Through its 8 O, Na shares edges with 4 Ho and 2 Cr, and corners with 4 Cr. Through its 8 O, Ho shares edges with 4 Na and 2 Cr, and corners with 4 Cr. Through its 4 O, Cr1 shares edges with 2 Na, and corners with 4 Ho. Through its 4 O, Cr2 shares edges with 2 Ho, and corners with 4 Na.", "The formation energy is relative to bcc Na, hcp Ho (taken without spin, though weak 5d moments would lower that metal by about 20 meV per atom in r²SCAN with 4f frozen), antiferromagnetic bcc Cr and O₂ molecules.", "The relaxed crystal is itself among the listed phases, one from Alexandria.", "No moments survive from a start with parallel spins.", "The band gap is direct, at Γ."]}, "run_times": {"relaxation_and_ground_state": ["The learned potential PET-OMat, first guess at the structure, which DFT may not use (12 atoms): 7 s on 4 vCPUs (AMD EPYC).", "Our DFT code, r²SCAN single point, 2 runs (12 atoms): 20 s (4×4×4 k-mesh, spin-polarised) and 20 s (256 k-points) on 4 vCPUs (Intel Xeon).", "Our DFT code, r²SCAN relaxation (12 atoms, 4×4×4 k-mesh, 5 steps): 18 s on 4 vCPUs (Intel Xeon).", "Our DFT code, r²SCAN single point with band energies, 2 runs (12 atoms, 4×4×4 k-mesh): 11 s (bands at 3 k-points) and 24 s (bands at 60 k-points) on 4 vCPUs (Intel Xeon).", "Together these used 6.7 vCPU-minutes."]}}